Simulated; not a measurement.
{"formula": "MgZn2CrN4", "space_group": "Pmn2_1", "property": "spontaneous polarisation and its reversal", "method": {"name": "r²SCAN, by the Berry phase along a path from a relaxed non-polar structure, at 0 K", "program": "The DFT code, with our own scripts for that structure, the path, the branch and the barrier", "known_error": "In our tests on 22 ferroelectric phases, the polarisation at 0 K was typically 28% from the one measured at finite temperature and usually too high, by half or more in all five with barriers under 5 meV per atom. At worst it was 6.6 times the measured one in SrBi₂Ta₂O₉ and 3.5 times in Sn₂P₂S₆, or 1.9 and 2.3 times other published values, which we took up only after seeing those misses. No measurement tests the barrier or the field."}, "notes": ["The polarisation is the change from the reference, a non-polar structure halfway to the reversed crystal, on the one branch that the Berry phase follows over 11 points of a path from there to the crystal, which are interpolated and not relaxed. It is the charge that this route carries, and one that moves other atoms, or turns whole molecules, can give another size or the opposite sign.", "The reference was relaxed with its symmetry held, and is given with its own axes, origin and order of sites.", "The shifts of the crystal's sites run from the reference to the crystal, and are measured from the mean of the N atoms.", "The reference is the top of the path. Another route could be easier.", "The ideal field comes from the path's steepest slope of the energy against the polarisation, with the whole crystal turning over at once. Real crystals switch at far lower fields, by moving the walls between domains, if they don't break down first.", "Of six far references that were found, DFT was given only the two that a learned potential, PET-OMat, chose after relaxing each itself. No value here is the potential's.", "References were sought only in the crystal's primitive cell. An antipolar order that needs a larger cell wasn't tried, and could lie far lower, even below the crystal.", "The remaining notes are on the crystal's structure and ground state.", "The gap in r²SCAN is typically 20 to 30% too narrow, by our tests."], "caution": "Some of these results are doubtful; see the notes after them.", "structure": {"cell": {"a": 6.428, "b": 5.511, "c": 5.2}, "sites": [["Mg", "2a", 0, 0.1554, 0], ["Zn", "4b", 0.2466, 0.3306, 0.4927], ["Cr", "2a", 0, 0.8231, 0.4938], ["N", "2a", 0, 0.1247, 0.5963], ["N", "2a", 0, 0.8127, 0.1623], ["N", "4b", 0.223, 0.6769, 0.6069]], "relaxed_in": "r²SCAN", "starting_structure": "a calculated one from the Alexandria database"}, "values": {"spontaneous_polarisation_μC_per_cm2": 136, "switching_barrier_upper_bound_meV_per_atom": 242, "polar_well_depth_upper_bound_meV_per_atom": 242, "ideal_switching_field_upper_bound_MV_per_cm": 42.6, "its_components_along_the_axes_μC_per_cm2": {"c": -136}, "quanta_between_branches_μC_per_cm2": {"c": 45.2}, "shifts_along_the_polarisation_Å": {"Mg": 0.61, "Zn": 0.65, "Cr": 0.65, "N1": 0.11, "N2": -0.23, "N3": 0.06}, "reference_band_gap_eV": 0.17, "reference_energy_above_the_crystal_meV_per_atom": 242, "reference_structure": {"space_group": "Pmmn", "origin_choice": 2, "cell": {"a": 4.625, "b": 6.851, "c": 5.672}, "sites": [["Mg", "2a", 0.25, 0.25, 0.1631], ["Zn", "4e", 0.25, 0.5023, 0.6713], ["Cr", "2b", 0.25, 0.75, 0.1713], ["N", "2a", 0.25, 0.25, 0.8136], ["N", "2b", 0.25, 0.75, 0.8616], ["N", "4e", 0.25, 0.5318, 0.3192]]}}, "ground_state": {"method": "r²SCAN", "program": "dft", "energy_above_hull_meV_per_atom": 0, "magnetic_order": "none"}, "notes_on_the_results": {"notes": ["The path has a gap at every point that was calculated.", "The search went on to far references, which take a large shear, or a shift of over 1.2 Å for some atom or 0.56 Å as a root mean square. Their paths' values are printed only for comparison, since a real crystal may well not switch by so long a route.", "A far one, in space group P-1, lies 350 meV per atom above the crystal. Its unrelaxed path's barrier is 633 meV per atom, and it carries 136 μC/cm².", "A far one, in space group I4/mmm, lies 461 meV per atom above the crystal. It gives no polarisation, since it has no gap, or one under 0.15 eV, in r²SCAN (whose gaps are usually too narrow)."]}, "run_times": {"this_property": ["r²SCAN relaxation, 2 runs (16 atoms, 48 k-points): 23 s (9 steps) and 34 s (14 steps) on 4 vCPUs (AMD EPYC).", "r²SCAN relaxation, 5 runs (16 atoms): from 7 s (120 k-points, 3 steps) to 24 s (48 k-points, 21 steps) on 16 vCPUs (AMD EPYC), summing to 76 s.", "r²SCAN single point (16 atoms, 240 k-points): 15 s on 4 vCPUs (AMD EPYC).", "r²SCAN single point (16 atoms, 245 k-points): 13 s on 16 vCPUs (AMD EPYC).", "r²SCAN single point with band energies, 4 runs (16 atoms): from 6 s (144 k-points, bands at 15 k-points) to 15 s (144 k-points, bands at 396 k-points) on 16 vCPUs (AMD EPYC), summing to 37 s.", "r²SCAN single point with band energies, 2 runs (16 atoms, 120 k-points): 11 s (bands at 7 k-points) and 13 s (bands at 25 k-points) on 4 vCPUs (AMD EPYC).", "r²SCAN single point with Berry-phase polarisation, 14 runs (16 atoms, 336 k-points): 25 to 36 s each on 4 vCPUs (AMD EPYC), summing to 7.7 min.", "r²SCAN single point with Berry-phase polarisation, 19 runs (16 atoms, 336 k-points): 14 to 28 s each on 16 vCPUs (AMD EPYC), summing to 7.0 min.", "The learned potential PET-OMat, screening of polarisation-switching paths (16 atoms, 6 paths): 33 s on 4 vCPUs (AMD EPYC).", "Together these used 3.1 vCPU-hours."]}}